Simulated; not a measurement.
{"formula": "C22H16O", "space_group": "P-1", "property": "band gap", "method": {"name": "HSE06, without phonons or spin–orbit coupling, but for the values that name the coupling", "program": "dft", "known_error": ""}, "notes": ["Coordinates of k are in the reciprocal axes of the conventional cell."], "values": {"band_gap_eV": 2.72, "gap_type": "direct", "valence_top_at": "zone-boundary point k = (0, 0.5, 0)", "conduction_bottom_at": "zone-boundary point k = (0, 0.5, 0)", "least_direct_gap_eV": 2.72, "band_gap_with_spin_orbit_eV": 2.72}, "structure": {"cell": {"a": 6.691, "b": 10.094, "c": 11.479, "alpha": 107.86, "beta": 93.66, "gamma": 100.19}, "sites": [["C", "2i", -0.0167, 0.2255, 0.0672], ["C", "2i", 0.0437, 0.1638, 0.8549], ["C", "2i", 0.0759, 0.1499, 0.9711], ["C", "2i", 0.0809, 0.7462, 0.164], ["C", "2i", 0.1402, 0.6812, 0.9498], ["C", "2i", 0.1728, 0.6674, 0.0681], ["C", "2i", 0.2083, 0.585, 0.8438], ["C", "2i", 0.2021, 0.2471, 0.4115], ["C", "2i", 0.2129, 0.3822, 0.4047], ["C", "2i", 0.2273, 0.2294, 0.5272], ["C", "2i", 0.2439, 0.5001, 0.5121], ["C", "2i", 0.2593, 0.3451, 0.6338], ["C", "2i", 0.2641, 0.4829, 0.6292], ["C", "2i", 0.2739, 0.6065, 0.7401], ["C", "2i", 0.2543, 0.6415, 0.4986], ["C", "2i", 0.3106, 0.5745, 0.0927], ["C", "2i", 0.3177, 0.7655, 0.6113], ["C", "2i", 0.3385, 0.7475, 0.7276], ["C", "2i", 0.3747, 0.9004, 0.5992], ["C", "2i", 0.4342, 0.8658, 0.8287], ["C", "2i", 0.4643, 0.0165, 0.7003], ["C", "2i", 0.4985, 0.9975, 0.8151], ["H", "2i", 0.0101, 0.2157, 0.158], ["H", "2i", 0.1154, 0.1044, 0.7793], ["H", "2i", 0.1085, 0.736, 0.2547], ["H", "2i", 0.1726, 0.08, 0.9869], ["H", "2i", 0.1795, 0.4758, 0.8443], ["H", "2i", 0.1792, 0.1556, 0.3283], ["H", "2i", 0.1982, 0.4015, 0.317], ["H", "2i", 0.2234, 0.124, 0.5336], ["H", "2i", 0.2817, 0.3282, 0.722], ["H", "2i", 0.2633, 0.4649, 0.0303], ["H", "2i", 0.3111, 0.5729, 0.1873], ["H", "2i", 0.3527, 0.9088, 0.5076], ["H", "2i", 0.4633, 0.8517, 0.9176], ["H", "2i", 0.4676, 0.6129, 0.0782], ["H", "2i", 0.4203, 0.9136, 0.107], ["H", "2i", 0.5141, 0.1207, 0.6907], ["O", "2i", 0.2245, 0.656, 0.3968]], "relaxed_in": "r²SCAN+rVV10", "starting_structure": "a measured one from the Crystallography Open Database"}, "ground_state": {"method": "r²SCAN+rVV10", "program": "dft", "energy_above_hull_meV_per_atom": 172, "band_gap_eV": 2.1, "magnetic_order": "none"}, "notes_on_the_results": {"notes": ["The conduction bands are as low at Γ, to within 0.01 eV.", "Spin–orbit coupling doesn't change the gap in r²SCAN on this structure, and so is taken not to change HSE06's.", "The remaining notes are on the crystal's structure and ground state.", "Its volume ends 8% smaller than in the measured structure from which it began. The calculation leaves out thermal and zero-point expansion."]}, "run_times": {"this_property": ["HSE06 single point with band energies (78 atoms, 12 k-points, bands at 5 k-points): 68 s on 32 vCPUs (Intel Xeon).", "r²SCAN single point, 2 runs (78 atoms): 5 s (12 k-points) and 23 s (72 k-points) on 16 vCPUs (AMD EPYC).", "r²SCAN single point with band energies, 2 runs (78 atoms, 12 k-points): 26 s (bands at 37 k-points) and 97 s (bands at 88 k-points) on 16 vCPUs.", "r²SCAN+SOC single point with band energies (78 atoms, 12 k-points, with a search for the band edges over many further k-points): 23 s on 16 vCPUs (AMD EPYC).", "Together these used 83 vCPU-minutes.", "Of these, the runs added for a study of the band edges with spin–orbit coupling (methods run: r²SCAN, r²SCAN+SOC) used 46 vCPU-minutes.", "A calculation may also rest on runs that weren't added for it."]}}